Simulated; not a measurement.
{"formula": "C5H3CuN5O2", "space_group": "C2/c", "property": "orbital make-up of the electronic states", "method": {"name": "r²SCAN+rVV10, with Löwdin's projections of the states", "program": "our DFT code", "known_error": "In our tests on 61 crystals, our DFT code and VASP agreed within 0.05 eV on a centre and 1 point on a share nine times in ten, but another choice of orbitals often changes a share by 10 to 60% of itself, and typically moves a centre by 0.1 eV, or by 0.3 for an early metal's d and 0.7 for a metal's p."}, "notes": ["Our DFT code projects the states on free atoms' orbitals, made orthogonal by Löwdin's method, and our own script averages over energy, so counts and shares are approximate.", "A shell's centre is the mean energy of the middle 80% of its filled states, over all its element's atoms, and its marks are the means around their 10% and 90% points. Its count includes its share of the bonds, so a formally empty shell has one too.", "What a shell has below the lowest energy that is counted, as in the 2s bands of N, O and F, is left out, so its count can be short.", "Energies are from the valence-band top, and states are counted down to −12 eV. A shell may have gaps between its marks, so its centre is a mean and needn't be a level. Weight in a distant band can pull a mark far out, and the centre too.", "The shares of the highest filled and the lowest empty state are means over any states that are degenerate with them. Those within 0.3 eV can differ, since a flatter band nearby can outweigh that state.", "The rest of the states lies in shells that aren't named, such as most elements' outer s, or in no orbital, as between the atoms. Most metals' empty p shells aren't projected on, so their neighbours' counts and shares take in part of that weight.", "The remaining notes are on the crystal's structure and ground state.", "r²SCAN makes azides too stable beside N₂. So an azide can seem stable though the real one would release energy by giving off N₂.", "Without a U, the gap in r²SCAN+rVV10 of a compound with moments on an open d shell can be several times too narrow.", "r²SCAN+rVV10 can choose the wrong magnetic order, or give one to a crystal that really has none."], "structure": {"cell": {"a": 9.862, "b": 11.284, "c": 12.748, "beta": 99.28}, "sites": [["Cu", "4e", 0, 0.1054, 0.25], ["Cu", "4e", 0, 0.8224, 0.25], ["C", "8f", 0.0441, 0.2877, 0.0858], ["C", "8f", 0.1237, 0.3661, 0.0384], ["C", "8f", 0.2113, 0.3156, 0.683], ["C", "8f", 0.2293, 0.2453, 0.2135], ["C", "8f", 0.2609, 0.3773, 0.0825], ["O", "8f", 0.0863, 0.2953, 0.6503], ["O", "8f", 0.2083, 0.1232, 0.3601], ["N", "8f", 0.0599, 0.0232, 0.6579], ["N", "8f", 0.0978, 0.2283, 0.1738], ["N", "8f", 0.1796, 0.0283, 0.6495], ["N", "8f", 0.1869, 0.1844, 0.8306], ["N", "8f", 0.2059, 0.4631, 0.3579], ["H", "8f", 0.0628, 0.2712, 0.4459], ["H", "8f", 0.0809, 0.4141, 0.9675], ["H", "8f", 0.1687, 0.0647, 0.9498]], "relaxed_in": "r²SCAN+rVV10", "starting_structure": "a measured one from the Crystallography Open Database"}, "values": {"filled_shells": {"Cu 3d": {"electrons_per_atom": 9.3, "centre_eV": -2.53, "lower_mark_eV": -4.9, "upper_mark_eV": -0.8}, "C 2p": {"electrons_per_atom": 2.2, "centre_eV": -6.46, "lower_mark_eV": -9.9, "upper_mark_eV": -3.0}, "O 2p": {"electrons_per_atom": 4.7, "centre_eV": -4.13, "lower_mark_eV": -7.9, "upper_mark_eV": -1.6}, "N 2p": {"electrons_per_atom": 3.2, "centre_eV": -5.61, "lower_mark_eV": -8.8, "upper_mark_eV": -1.3}, "H 1s": {"electrons_per_atom": 0.6, "centre_eV": -6.97, "lower_mark_eV": -9.8, "upper_mark_eV": -4.4}}, "shares_within_0.3_eV_of_the_valence_band_top_percent": {"Cu 3d": 48, "O 2p": 24, "N 2p": 23, "C 2p": 1, "the rest": 4}, "shares_within_0.3_eV_of_the_conduction_band_bottom_percent": {"Cu 3d": 54, "N 2p": 30, "O 2p": 5, "C 2p": 2, "H 1s": 1, "the rest": 8}, "shares_of_the_highest_filled_state_percent": {"Cu 3d": 47, "N 2p": 27, "O 2p": 23, "C 2p": 1, "the rest": 3}, "shares_of_the_lowest_empty_state_percent": {"Cu 3d": 57, "N 2p": 24, "O 2p": 8, "C 2p": 3, "H 1s": 1, "the rest": 8}}, "ground_state": {"method": "r²SCAN+rVV10", "program": "our DFT code", "energy_above_hull_meV_per_atom": 315, "magnetic_order": "antiferromagnetic"}, "notes_on_the_results": {"notes": ["The remaining notes are on the crystal's structure and ground state.", "Its volume ends 6% smaller than in the measured structure from which it began. The calculation leaves out thermal and zero-point expansion."]}, "run_times": {"this_property": ["Our DFT code, r²SCAN+rVV10 single point with density of states (128 atoms, 3×3×3 k-mesh, 150-point k-mesh for the density of states, spin-polarised): 17 min on 16 vCPUs (AMD EPYC)."]}}